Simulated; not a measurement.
{"material": "amorphous Si₅₅Al₃₀Zn₁₅ oxide", "family": "silicate glasses and oxynitrides", "design": {"base": "Si", "second": "Al", "second_percent": 30, "third": "Zn", "third_percent": 15, "fourth": null, "fourth_percent": 0, "nitrogen": 0}, "nominal_atomic_percent": {"Al": 11.11, "O": 62.96, "Si": 20.37, "Zn": 5.56}, "method": "The learned potential PET-MAD-S 1.6 cooled 6 melts of about 100 atoms (starting temperature 3900 to 4400 K) at 85 to 96 K/ps, with its pressure corrected to DFT's, to 45% of their starting temperature, and then to 300 K in a few ps. r²SCAN+rVV10 then relaxed each glass's atoms and volume at 0 K. Springs kept the hot anions from pairing. So fast a quench leaves more disorder than a real glass has, and the composition may really crystallise or unmix. VASP then calculated the cells in r²SCAN+rVV10 at one k-point, without spin. A cell counts as relaxed if no force is over 0.15 eV/Å. A learned potential proposes how the ions follow a strain or a field, and directions in which it slides are pinned. That can leave one cell's modulus a fifth too high. The moduli are Voigt's averages, an upper bound. Neighbours are counted within 1.32 times the cation's usual distance to its three nearest anions, and their means are over the cations. The mean bond length averages each kind of bond's median. The formation energy is from the elements' crystals and molecules, whose runs had their own cutoff and k-meshes, with no correction. The electrons' responses are plain r²SCAN's. The spectrum is of independent electrons on a finer mesh, with the empty bands raised by HSE06's shift. Tauc's line is fitted where α is 30,000 to 200,000 per cm, and no gap is given where it ends well below the cells' lowest transitions. The index is at 633 nm, from ε∞ in a finite field, with that spectrum's dispersion.", "check_against_measurements": {"summary": "Against measurements on dense films and bulk glasses of oxides and oxynitrides, this method's mean error, and its root-mean-square error in a change, were: density 1% low and 5% (45 cases); Young's modulus 18% low and 21% (29 cases); index 1% high and 3% (34 cases); dielectric constant κ 3% low and 37% (76 cases); Tauc gap 13% low and 23% (31 cases, and 1 with no value). Over amorphous materials of all sorts, they were 1% high and 2% for 50 bond lengths, and 1% high and 13% for 53 coordination numbers. No formation energy or thermal conductivity was compared.", "properties": {"density": {"bar": "met", "least_change_taken_as_resolved": "12%"}, "Young's modulus": {"bar": "missed, with an error in a change of 21% (23% among films), against a bar of 11% and 64% for predicting no change", "least_change_taken_as_resolved": "26%"}, "refractive index": {"bar": "missed, with an error in a change of 4.1% among films, against a bar of 3.5% and 19% for predicting no change", "least_change_taken_as_resolved": "7%"}, "dielectric constant κ": {"bar": "missed, with an error in a change of 37% (45% among films), against a bar of 15% and 90% for predicting no change", "least_change_taken_as_resolved": "45%"}, "Tauc gap": {"bar": "missed, with an error in a change of 23%, against a bar of 9% and 39% for predicting no change", "least_change_taken_as_resolved": "26%"}, "mean bond length": {"bar": "missed, with an error in a change of 2.7% among films, against a bar of 2% and 22% for predicting no change", "least_change_taken_as_resolved": "4%"}, "mean coordination number": {"bar": "missed, with an error in a change of 13% (15% among films), against a bar of 10% and 69% for predicting no change", "least_change_taken_as_resolved": "17%"}}}, "density_g_per_cm3": {"mean": 2.782, "standard_error": 0.093, "cells": 6}, "youngs_modulus_gpa": {"mean": 83.418, "standard_error": 5.22, "cells": 6}, "refractive_index": {"mean": 1.562, "standard_error": 0.014, "cells": 4}, "static_dielectric_constant": {"mean": 6.058, "standard_error": 0.13, "cells": 4}, "tauc_gap_ev": {"mean": 4.965, "standard_error": 0.141, "cells": 4}, "mean_coordination": {"mean": 4.113, "standard_error": 0.022, "cells": 6}, "mean_bond_length_angstrom": {"mean": 1.73, "standard_error": 0.003, "cells": 6}, "formation_energy_ev_per_atom": {"mean": -2.869, "standard_error": 0.004, "cells": 6}, "reuss_lower_bound_on_youngs_modulus_gpa": 74.836, "neighbours": {"Al": {"O": {"number": 4.242, "median_distance_angstrom": 1.783}}, "O": {"Al": {"number": 0.745, "median_distance_angstrom": 1.783}, "Si": {"number": 1.301, "median_distance_angstrom": 1.622}, "Zn": {"number": 0.372, "median_distance_angstrom": 2.002}}, "Si": {"O": {"number": 4.008, "median_distance_angstrom": 1.622}}, "Zn": {"O": {"number": 4.242, "median_distance_angstrom": 2.002}}}, "spectrum": {"note": "Near and below the gap it includes the defect states that so fast a quench leaves.", "photon_energy_ev": [4.0, 4.5, 5.0, 5.5, 6.0, 6.5, 7.0, 7.5, 8.0], "epsilon_2": [0.0, 0.0, 0.0, 0.015, 0.061, 0.139, 0.281, 0.367, 0.504]}, "notes_on_the_results": {"remarks": ["HSE06's highest filled and lowest empty levels at Γ, which may be a defect's, lie 5.24, 5.14, 5.02, 5.75 eV apart in the cells. It puts the six levels on each side of the gap 1.29 eV further apart, on average, than r²SCAN does.", "Tauc's line is fitted to the cells' mean r²SCAN spectrum of independent electrons, raised by that much, where α is 30,000 to 200,000 cm⁻¹. α first reaches 10,000 cm⁻¹ at 5.95 eV and 100,000 cm⁻¹ at 7.80 eV.", "The cells' own indices are 1.572, 1.598, 1.538, 1.540, and those cells' mean density is 2.790 g/cm³."]}, "run_times": ["melt and quench on the learned potential PET-MAD-S 1.6 (with VASP's single points, to correct its pressure), 6 runs (95 to 103 atoms): 5,088 to 7,141 s each on 4 vCPUs (AMD EPYC).", "r²SCAN+rVV10 relaxation in VASP, 6 runs (95 to 103 atoms): 635 to 1,843 s each on 16 vCPUs (AMD EPYC, Intel Xeon).", "r²SCAN response to a field in VASP, 4 runs (95 to 103 atoms): 1,319 to 2,230 s each on 16 vCPUs (AMD EPYC).", "r²SCAN+rVV10 force constants in VASP, 4 runs (95 to 103 atoms): 1,155 to 1,371 s each on 16 vCPUs (AMD EPYC).", "r²SCAN+rVV10 elastic constants in VASP, 6 runs (95 to 103 atoms): 1,579 to 2,311 s each on 16 vCPUs (AMD EPYC, Intel Xeon).", "HSE06 levels in VASP, 4 runs (95 to 103 atoms): 114 to 189 s each on 16 vCPUs (AMD EPYC, Intel Xeon).", "r²SCAN optical spectrum in VASP, 4 runs (95 to 103 atoms): 604 to 808 s each on 16 vCPUs (AMD EPYC).", "r²SCAN response to a field in VASP (again, by damped steps, as the Born charges had missed their sum rule) (102 atoms): 2,677 s on 16 vCPUs (AMD EPYC)."]}